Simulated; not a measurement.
{"formula": "YCl", "space_group": "R-3m", "property": "magnetic moments under pressure", "method": {"name": "r²SCAN+rVV10, from cells of slightly less and more volume with the shape and atoms relaxed, at 0 K", "program": "dft", "known_error": "In our tests of r²SCAN on three strongly magnetic metals, the net moment's fall with pressure was within 12% of the measured one in two of them, but three times too small in YFe₂, and in 29 crystals whose d ln m/d ln V was 1 or more, another meta-GGA found no magnetic order in half, and typically differed by a factor of two in the rest."}, "notes": ["Its molecules, chains or layers are only weakly bound to one another, so the modulus, and any slope per GPa, is rough.", "The remaining notes are on the crystal's structure and ground state.", "Without a U, r²SCAN+rVV10 can turn an insulating oxide or halide with moments into a metal.", "r²SCAN+rVV10 can give a metal moments that are too large, or that the real one lacks, and can choose the wrong order."], "caution": "The crystal's structure or ground state is in some doubt; see the notes after the results.", "structure": {"cell": {"a": 3.727, "c": 27.609}, "sites": [["Y", "6c", 0, 0, 0.2169], ["Cl", "6c", 0, 0, 0.3876]], "relaxed_in": "r²SCAN+rVV10", "starting_structure": "a calculated one from the Materials Project"}, "values": {"log_moment_slope_with_log_volume": -0.04, "hydrostatic_bulk_modulus_GPa": 26.8}, "ground_state": {"method": "r²SCAN+rVV10", "program": "dft", "energy_above_hull_meV_per_atom": 42, "magnetic_order": "ferromagnetic", "kind_of_order_is_decided_in_this_method": false}, "notes_on_the_results": {"notes": ["With 2% less and more volume (steps of 0.02 in ln V), and the shape and atoms relaxed, in the same magnetic order, the pressure changes by +0.60 and −0.47 GPa, which is a bulk modulus of 26.8 GPa. Each 1% of volume changes a by 0.21% and c by 0.58%.", "The integral of the spin density's size, which is 0.44 μB per atom, changes by +0.09% when squeezed and by −0.07% when stretched, so d ln m/d ln V is −0.04. The net moment changes by +0.001 and 0.000 μB per formula unit.", "The remaining notes are on the crystal's structure and ground state.", "The magnetic order is undecided, since the lowest states are too close to rank with confidence."]}, "run_times": {"this_property": ["r²SCAN+rVV10 relaxation in a fixed cell, 7 runs (4 atoms, 2,700 k-points, spin-polarised): from 13 s (1 step) to 28 s (4 steps) on 16 vCPUs, summing to 2.5 min."]}}